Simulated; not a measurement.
{"formula": "Cs8Sb2Se", "space_group": "Immm", "property": "orbital make-up of the electronic states", "method": {"name": "r²SCAN+rVV10, with Löwdin's projections of the states", "program": "our DFT code", "known_error": "In our tests on 61 crystals, our DFT code and VASP agreed within 0.05 eV on a centre and 1 point on a share nine times in ten, but another choice of orbitals often changes a share by 10 to 60% of itself, and typically moves a centre by 0.1 eV, or by 0.3 for an early metal's d and 0.7 for a metal's p."}, "notes": ["Our DFT code projects the states on free atoms' orbitals, made orthogonal by Löwdin's method, and our own script averages over energy, so counts and shares are approximate.", "A shell's centre is the mean energy of the middle 80% of its filled states, over all its element's atoms, and its marks are the means around their 10% and 90% points. Its count includes its share of the bonds, so a formally empty shell has one too.", "Energies are from the valence-band top, and states are counted down to −17 eV. A shell may have gaps between its marks, so its centre is a mean and needn't be a level. Weight in a distant band can pull a mark far out, and the centre too.", "The shares of the highest filled and the lowest empty state are means over any states that are degenerate with them. Those within 0.3 eV can differ, since a flatter band nearby can outweigh that state.", "The empty d shell of Cs isn't projected on, so the other atoms' shares take in part of that weight.", "These states are calculated without spin–orbit coupling, which would split Cs 5p, Sb 5p and Se 4p.", "The remaining notes are on the crystal's structure and ground state.", "Without spin–orbit coupling, a narrow gap in r²SCAN+rVV10 of a compound of Sb, Te, Hg or Tl can be too wide as well as too narrow."], "caution": "Some of these results are doubtful; see the notes after them.", "values": {"filled_shells": {"Cs 5p": {"electrons_per_atom": 6.0, "centre_eV": -10.04, "lower_mark_eV": -10.7, "upper_mark_eV": -9.5}, "Sb 5s": {"electrons_per_atom": 1.8, "centre_eV": -7.15, "lower_mark_eV": -7.6, "upper_mark_eV": -7.1}, "Sb 5p": {"electrons_per_atom": 4.8, "centre_eV": -0.39, "lower_mark_eV": -0.7, "upper_mark_eV": -0.2}, "Se 4p": {"electrons_per_atom": 5.4, "centre_eV": -1.9, "lower_mark_eV": -2.0, "upper_mark_eV": -1.8}}, "shares_within_0.3_eV_of_the_valence_band_top_percent": {"Sb 5p": 86, "Se 4p": 1, "the rest": 14}, "shares_within_0.3_eV_of_the_conduction_band_bottom_percent": {"Sb 5s": 6, "Sb 5p": 6, "Se 4p": 1, "the rest": 87}, "shares_of_the_highest_filled_state_percent": {"Sb 5p": 91, "the rest": 9}, "shares_of_the_lowest_empty_state_percent": {"Sb 5s": 9, "Sb 5p": 2, "the rest": 89}}, "structure": {"cell": {"a": 6.332, "b": 8.668, "c": 19.121}, "sites": [["Cs", "4g", 0, 0.2556, 0], ["Cs", "4i", 0, 0, 0.1905], ["Cs", "8l", 0, 0.2435, 0.356], ["Sb", "4j", 0.5, 0, 0.3213], ["Se", "2b", 0, 0.5, 0.5]], "relaxed_in": "r²SCAN+rVV10", "starting_structure": "a calculated one from the Alexandria database"}, "ground_state": {"method": "r²SCAN+rVV10", "program": "our DFT code", "energy_above_hull_meV_per_atom": 14, "magnetic_order": "none"}, "notes_on_the_results": {"notes": ["The highest energy at which Cs 5p holds most of the states is −9.40 eV, and the next band begins 2.10 eV above that.", "The rest of the states lies in shells that aren't named, such as most elements' outer s, or in no orbital, as between the atoms. At the conduction-band bottom it is so large that the named shells are a poor description. Most metals' empty p shells aren't projected on, so their neighbours' counts and shares take in part of that weight."]}, "run_times": {"this_property": ["Our DFT code, r²SCAN+rVV10 single point with density of states (11 atoms, 5×5×5 k-mesh, 9×9×9 k-mesh for the density of states): 63 s on 16 vCPUs (Intel Xeon)."]}}